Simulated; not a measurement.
{"formula": "CaYGaO4", "space_group": "Pnma", "property": "surface energy and band edges", "of": {"face": "(3 0 1)", "termination": "O, with O at 0.09 Å and Ga at 0.65 Å beneath it as cut"}, "method": {"name": "r²SCAN on a slab, with HSE06 for the band edges that are marked so", "program": "dft", "known_error": "In our tests on ten faces, ionisation energies were on average 0.4 eV off in HSE06 and 0.8 in r²SCAN, and up to 1.1 and 1.7 too low (MgO), and seven faces' affinities 0.3 and 0.4 eV off on average, and up to 0.9 and 1.2; the surface energy is untested."}, "notes": ["The band edges are the crystal's own, and leave out the face's states in the gap.", "The cut parts a slightly buckled plane of atoms, and a face that ends in the whole plane can have very different values.", "The cut breaks 6.3 Ca–O (2.31 to 2.41 Å), 6.3 Y–O (2.22 to 2.38 Å) and 1.6 Ga–O (1.87 Å) bonds per nm², for the two new faces together.", "The slab is bare and stoichiometric. A learned potential (PET-OMat) chose its cut and starting positions, from which r²SCAN relaxed it, with its middle held. A reconstruction may have been missed.", "The remaining notes are on the crystal's structure and ground state.", "The gap in r²SCAN is typically 20 to 30% too narrow, by our tests."], "structure": {"cell": {"a": 11.355, "b": 6.56, "c": 5.284}, "sites": [["Ca", "4a", 0, 0, 0], ["Y", "4c", 0.2221, 0.25, 0.497], ["Ga", "4c", 0.4032, 0.25, 0.941], ["O", "4c", 0.0525, 0.25, 0.7068], ["O", "4c", 0.3994, 0.25, 0.2826], ["O", "8d", 0.1699, 0.5323, 0.2713]], "relaxed_in": "r²SCAN", "starting_structure": "a calculated one from the Materials Cloud three-dimensional crystals database, as copied in the data set Massive Atomic Diversity", "slab": {"atoms": 168, "thickness_A": 18.5, "surface_cell": {"a": 6.56, "b": 19.5, "gamma": 90.0}}}, "values": {"surface_energy_J_per_m2": 1.17, "ionisation_energy_eV": 6.64, "electron_affinity_eV": 2.34, "ionisation_energy_hse06_eV": 7.38, "electron_affinity_hse06_eV": 2.0, "gap_at_face_eV": 3.4, "filled_surface_states_above_valence_top_eV": 0.73, "empty_surface_states_below_conduction_bottom_eV": 0.18, "tensile_surface_stress_averaged_over_directions_N_per_m": -0.1, "outer_atoms_move_out_from_slab_middle_A": {"O": -0.14}}, "ground_state": {"method": "r²SCAN", "program": "dft", "energy_above_hull_meV_per_atom": 0, "magnetic_order": "none"}, "run_times": {"this_property": ["The learned potential PET-OMat, first guess at the structure, which DFT may not use (28 atoms): 12 s on 4 vCPUs (AMD EPYC).", "The learned potential PET-OMat, screening and relaxations of candidate slabs, 4 runs (at most 128 atoms): from 2.1 min (1 face) to 19 min (14 faces) on 16 vCPUs (AMD EPYC), summing to 27 min.", "r²SCAN relaxation in a fixed cell, 6 runs (cell with vacuum): from 17 s (28 atoms, 12 k-points, 6 steps) to 66 s (168 atoms, 3 k-points, 5 steps) on 16 vCPUs (AMD EPYC), summing to 4.0 min.", "r²SCAN single point, 8 runs (cell with vacuum): from 16 s (56 atoms, 6 k-points) to 2.5 min (168 atoms, 8 k-points) on 16 vCPUs (AMD EPYC), summing to 6.5 min.", "r²SCAN single point, 5 runs (28 atoms): from 15 s (48 k-points) to 41 s (64 k-points) on 4 vCPUs (AMD EPYC), summing to 2.4 min.", "r²SCAN single point with band energies, 3 runs (cell with vacuum): from 58 s (56 atoms, 16 k-points, bands at 22 k-points) to 4.2 min (168 atoms, 8 k-points, bands at 10 k-points) on 16 vCPUs (AMD EPYC), summing to 6.7 min.", "r²SCAN single point with band energies, 2 runs (28 atoms, bands at 1 k-point): 12 s (18 k-points) and 12 s (16 k-points) on 4 vCPUs (AMD EPYC).", "HSE06 single point, 4 runs: from 17 s (28 atoms, 18 k-points) to 2.6 min (112 atoms, 2 k-points, cell with vacuum) on 16 vCPUs (AMD EPYC), summing to 5.7 min.", "Together these used 14 vCPU-hours.", "These runs were for 3 cuts of its faces together."]}}